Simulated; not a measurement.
{"formula": "C4H7NO4", "space_group": "P2_1", "property": "spin–orbit splittings at the band edges", "method": {"name": "r²SCAN with spin–orbit coupling", "program": "dft", "known_error": "In our tests on 11 semiconductors with no atom heavier than tellurium, r²SCAN's split-off energies were typically 5% under the measured ones (in Carrier and Wei, arXiv:cond-mat/0403409), while its gaps are usually too narrow, and its spin splittings have had only one test against measurement (Sakano et al., arXiv:1205.3005)."}, "notes": ["The bands, and so the gap, were made self-consistent with spin–orbit coupling, with no atom moved.", "Coordinates of k are in the reciprocal axes of the conventional cell.", "The remaining notes are on the crystal's structure and ground state.", "In a crystal of molecules, the gap in r²SCAN+rVV10 was typically 35 to 45% narrower than by G₀W₀ in our tests."], "structure": {"cell": {"a": 5.058, "b": 6.781, "c": 7.541, "beta": 101.73}, "sites": [["C", "2a", 0.0626, 0, 0.4773], ["C", "2a", 0.1338, 0.038, 0.2922], ["C", "2a", 0.2212, 0.8432, 0.2203], ["C", "2a", 0.3043, 0.8626, 0.0403], ["H", "2a", 0.042, 0.5963, 0.8005], ["H", "2a", 0.0476, 0.7441, 0.201], ["H", "2a", 0.1827, 0.9579, 0.7924], ["H", "2a", 0.3065, 0.3091, 0.3813], ["H", "2a", 0.3884, 0.7771, 0.3154], ["H", "2a", 0.3862, 0.2357, 0.1869], ["H", "2a", 0.467, 0.6246, 0.6189], ["O", "2a", 0.1164, 0.9392, 0.9129], ["O", "2a", 0.1823, 0.477, 0.5189], ["O", "2a", 0.2574, 0.9876, 0.6104], ["O", "2a", 0.4741, 0.308, 0.9824], ["N", "2a", 0.3541, 0.186, 0.3113]], "relaxed_in": "r²SCAN+rVV10", "starting_structure": "a measured one from the Crystallography Open Database"}, "values": {"r²SCAN_gap_without_the_coupling_eV": 4.94, "r²SCAN_gap_with_the_coupling_eV": 4.94, "valence_top_at": "near k = (0.01, 0.01, −0.49)", "conduction_bottom_at": "near k = (0.25, 0, 0.08)", "valence_spin_splitting_meV": 0, "valence_spin_splitting_coefficient_α_eV_Å": "under 0.05", "conduction_spin_splitting_meV": 0}, "ground_state": {"method": "r²SCAN+rVV10", "program": "dft", "energy_above_hull_meV_per_atom": 109, "magnetic_order": "none"}, "notes_on_the_results": {"notes": ["Without the coupling, neither edge is a threefold level that lies clear of the other bands, so no split-off energy is given.", "Spins at the valence edge: the band's two branches lie within 1 meV of each other. Near the zone-boundary point k = (0, 0, 0.5) they have no splitting that is linear in k, or one with a coefficient under 0.05 eV Å. The fit gives about 0.005, which is too small to be resolved here.", "Spins at the conduction edge: the band's two branches lie within 1 meV of each other. The edge is a valley away from the k-points at which time reversal makes them meet, so it has no linear coefficient."]}, "run_times": {"this_property": ["r²SCAN single point (32 atoms, 36 k-points): 12 s on 4 vCPUs (AMD EPYC).", "r²SCAN single point (32 atoms, 144 k-points): 12 s on 16 vCPUs (AMD EPYC).", "r²SCAN single point with band energies, 3 runs (32 atoms, 36 k-points): from 7 s (bands at 30 k-points) to 12 s (bands at 88 k-points) on 16 vCPUs (AMD EPYC), summing to 27 s.", "r²SCAN+SOC single point with band energies (32 atoms, 36 k-points, with a search for the band edges over many further k-points): 54 s on 16 vCPUs (AMD EPYC).", "Together these used 26 vCPU-minutes."]}}